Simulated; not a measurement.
{"formula": "YBO2Se", "space_group": "Cmc2_1", "property": "quasiparticle band gap", "method": {"name": "G₀W₀ from r²SCAN, without phonons or spin–orbit coupling, but for the values that name the coupling", "program": "dft", "known_error": "In our tests on 25 oxides such as SnO₂, CaO and LaAlO₃, G₀W₀ from r²SCAN missed 12 measured band gaps by 0.4 eV on average, either way, and lay 0.3 above 13 edges of absorption."}, "notes": ["For the gap with spin–orbit coupling, each band edge is moved as the coupling moves it in r²SCAN.", "Excitons absorb light below this gap: by some tens of meV in a covalent semiconductor, by up to several tenths of an eV in an oxide, and by 1 to 4 eV where molecular ions or separate groups, such as NO₂⁻ or VO₄³⁻, hold them.", "The DFT code gives the quasiparticle levels, and our own scripts extrapolate them in plane waves and k-points and interpolate them onto a denser mesh of k-points.", "Coordinates of k are in the reciprocal axes of the conventional cell."], "caution": "Some of these results are doubtful; see the notes after them.", "structure": {"cell": {"a": 5.635, "b": 16.49, "c": 4.18}, "sites": [["Y", "4a", 0, 0.1805, 0], ["B", "4a", 0, 0.0403, 0.4118], ["O", "4a", 0, 0.0315, 0.0808], ["O", "4a", 0, 0.116, 0.5155], ["Se", "4a", 0, 0.31, 0.5076]], "relaxed_in": "r²SCAN", "starting_structure": "a calculated one from the Open Quantum Materials Database"}, "values": {"band_gap_eV": 4.3, "gap_type": "indirect", "valence_top_at": "Γ", "conduction_bottom_at": "zone-boundary point k = (0, 0, 0.5)", "least_direct_gap_eV": 4.89, "least_direct_gap_at": "zone-boundary point k = (0, 1, 0)", "numerical_error_eV": 0.06, "quasiparticle_weight_at_valence_top": 0.79, "quasiparticle_weight_at_conduction_bottom": 0.81, "gap_between_the_same_states_in_r²SCAN_eV": 2.77, "gap_between_the_same_states_with_bare_exchange_eV": 9.7, "band_gap_with_spin_orbit_eV": 4.25, "least_direct_gap_with_spin_orbit_eV": 4.84}, "measured": ["Measured: band gap 3.45 eV (optical)."], "ground_state": {"method": "r²SCAN", "program": "dft", "energy_above_hull_meV_per_atom": 0, "band_gap_eV": 2.77, "magnetic_order": "none"}, "notes_on_the_results": {"notes": ["Those differ slightly, which adds to the error of any difference between the runs, and can by itself fail a check.", "On 32 k-points, with the screening and the empty bands cut off at 100 eV, G₀W₀'s gap is an unconverged 4.12 eV. Extrapolating the mesh, from 12 and 32 points, changes that by +0.01 eV. Extrapolating the basis, by runs with harder PAW files and cutoffs of up to 260 eV on a coarser mesh, and by a remainder that is fitted to higher cutoffs in small cells, changes it by +0.16 eV. The numerical error is about ±0.06 eV, mostly from the basis."]}, "run_times": {"this_property": ["G₀W₀@r²SCAN quasiparticle energies with their ground state, 3 runs (10 atoms, 483 bands, 100 eV screening cutoff): from 22 s (8 k-points) to 64 s (32 k-points) on 4 vCPUs (AMD EPYC), summing to 1.9 min.", "G₀W₀@r²SCAN quasiparticle energies with their ground state, 2 runs (10 atoms, 8 k-points): 3.6 min (516 bands, 105 eV screening cutoff) and 14 min (977 bands, 165 eV screening cutoff) on 4 vCPUs (AMD EPYC).", "G₀W₀@r²SCAN quasiparticle energies with their ground state (10 atoms, 8 k-points, 1,891 bands, 260 eV screening cutoff): 14 min on 16 vCPUs (AMD EPYC).", "r²SCAN single point with band energies, 2 runs (10 atoms, 48 k-points): 9 s (bands at 1 k-point) and 10 s (bands at 9 k-points) on 4 vCPUs (AMD EPYC).", "r²SCAN+SOC single point with band energies (10 atoms, 48 k-points, with a search for the band edges over many further k-points): 12 s on 16 vCPUs (AMD EPYC).", "Together these used 5.0 vCPU-hours."]}}